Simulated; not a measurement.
{"formula": "InICl2", "space_group": "P-1", "property": "one free layer's structure and bands, and the energy to peel it off the crystal", "method": {"name": "r²SCAN+rVV10, with HSE06 for the gap that is marked so", "program": "dft", "known_error": "In our tests its exfoliation energies lay within the wide scatter of measurements for three crystals and 35% under the one measurement for a fourth, the gaps of 11 monolayers were on average a fifth narrower than tunnelling spectra give on a substrate (which itself narrows them), and the ionisation energies of three dichalcogenides were within 0.15 eV of the usual values on a substrate, so that with the narrow gaps their affinities came out 0.4 to 0.6 eV too large, while wide-gap BN's ionisation energy was 1.5 eV too small. Those tests were all without HSE06."}, "notes": ["Here k is in the reciprocal vectors of the layer's cell.", "The layer's other figures leave out spin–orbit coupling.", "The shortest contact between the crystal's layers is I–Cl.", "The layer was relaxed with about 14 Å of vacuum between its images, keeping its symmetry, and wasn't tested for distortions or unstable vibrations. Its cell is converged to about 0.3% by its stress, with any steps made between relaxations in fixed cells.", "The space group and the ground state are the bulk crystal's, as are the sizes of the errors in the later notes, though their warnings about the method hold for the layer too.", "The remaining notes are on the crystal's structure and ground state.", "The gap of a halide in r²SCAN+rVV10 is typically 25 to 35% too narrow, by our tests.", "With spin–orbit coupling a gap in r²SCAN+rVV10 is usually too narrow, so it needn't be nearer the real one than the gap without."], "caution": "Some of these results are doubtful; see the notes after them.", "structure": {"free_layer": {"layer_group_in_its_standard_setting": "c2/m11", "cell": {"a": 6.444, "b": 6.861, "gamma": 118.01}, "columns": ["element", "x", "y", "height_Å"], "atoms": [["In", 0.3327, 0.6655, 0.0], ["In", 0.6673, 0.3345, 0.0], ["I", 0.3343, 0.0, -1.734], ["I", 0.6657, 0.0, 1.734], ["Cl", 0.0106, 0.3682, -1.432], ["Cl", 0.6424, 0.6318, -1.432], ["Cl", 0.3576, 0.3682, 1.432], ["Cl", 0.9894, 0.6318, 1.432]], "relaxed_in": "r²SCAN+rVV10"}, "bulk_crystal": {"cell": {"a": 6.438, "b": 6.844, "c": 7.553, "alpha": 62.76, "beta": 65.23, "gamma": 62.14}, "sites": [["In", "2i", 0.1676, 0.1652, -0.0004], ["I", "2i", 0.2507, 0.5984, 0.7362], ["Cl", "2i", 0.0703, 0.7871, 0.2242], ["Cl", "2i", 0.4427, 0.0539, 0.2199]], "relaxed_in": "r²SCAN+rVV10", "starting_structure": "a calculated one from the Open Quantum Materials Database"}}, "values": {"exfoliation_energy_meV_per_Å2": 9.9, "exfoliation_energy_meV_per_atom": 48, "exfoliation_energy_from_a_better_stacking_meV_per_Å2": 11.3, "layer_band_gap_eV": 3.28, "layer_gap_is_direct": null, "layer_least_direct_gap_eV": 3.32, "layer_least_direct_gap_at": "a point near k = (0.37, 0.28)", "layer_band_gap_hse06_eV": 3.95, "layer_band_gap_with_spin_orbit_eV": 3.14, "layer_ionisation_energy_eV": 7.35, "layer_electron_affinity_eV": 4.08, "layer_magnetic_order": "none", "layer_thickness_between_outermost_nuclei_Å": 3.47, "layer_strain_when_freed_percent": {"least": -0.1, "greatest": 0.3}, "layer_spacing_in_the_crystal_Å": 6.48, "shortest_contact_between_layers_Å": 3.86}, "ground_state": {"method": "r²SCAN+rVV10", "program": "dft", "energy_above_hull_meV_per_atom": 9, "magnetic_order": "none"}, "notes_on_the_results": {"notes": ["By an estimate from runs of rigid layers, the crystal would gain 1.4 meV/Å² by sliding its layers to another stacking.", "The layer's gap comes out indirect, with its valence top at Γ and its conduction bottom at k = (0.5, 0), but by under 0.1 eV, too little for the method to settle.", "In HSE06, by the DFT code, at the same positions and without spin–orbit coupling, the layer's gap is 3.95 eV, direct or nearly so. The crystal's gap in HSE06 is 3.56 eV.", "In the DFT code's r²SCAN+rVV10, the layer's gap is 3.14 eV with spin–orbit coupling and 3.28 eV without."]}, "run_times": {"this_property": ["r²SCAN+rVV10 single point, 13 runs (8 atoms): from 11 s (16 k-points, cell with vacuum) to 23 s (80 k-points) on 4 vCPUs (Intel Xeon), summing to 3.6 min.", "r²SCAN+rVV10 relaxation in a fixed cell, 5 runs (8 atoms, 16 k-points, cell with vacuum): from 9 s to 19 s (both of those: 5 steps) on 16 vCPUs (Intel Xeon), summing to 65 s.", "r²SCAN+rVV10 single point with band energies, 4 runs (8 atoms, 16 k-points, cell with vacuum): from 8 s to 20 s (both of those: bands at 38 k-points) on 16 vCPUs (Intel Xeon), summing to 59 s.", "HSE06 single point with band energies, 2 runs (8 atoms): 27 s (48 k-points, bands at 4 k-points) and 33 s (9 k-points, bands at 7 k-points, cell with vacuum) on 16 vCPUs (Intel Xeon).", "r²SCAN+rVV10+SOC single point with band energies, 2 runs (8 atoms, 12 k-points, cell with vacuum): 12 s (bands at 13 k-points) and 27 s (with a search for the band edges over many further k-points) on 16 vCPUs (Intel Xeon).", "Together these used 74 vCPU-minutes."]}}